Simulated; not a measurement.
{"formula": "Ta6W5Mo", "space_group": "Immm", "property": "relaxed structure and formation energy", "method": {"name": "r²SCAN", "program": "dft", "known_error": "On alloys and other crystals with few anions or none in our tests, it missed measured formation enthalpies by 0.05 eV per atom and volumes by 1.5% on average. Its competing phases and elements may have used any of our builds. Put on one zero, their energies agreed within 0.13 meV per atom in nine of ten, but about one magnetic run in fifty ended in another state."}, "notes": ["A learned potential took the relaxation's first steps, and DFT finished it. No distortion of lower symmetry was looked for, except any that an order of spins or orbitals brings, so the crystal may be unstable against one.", "The values with spin–orbit coupling rest on a further run, with no atom moved. All the others leave it out.", "The hull is built from a list of measured and predicted phases of these elements, in the same method. Most of those were relaxed by a learned potential and then loosely by DFT, which in a few left the potential's cell as it was.", "In our tests the cohesive energies of 22 transition metals missed by 0.4 eV per atom on average, and a compound carries its elements' errors in proportion.", "The states at the Fermi level are averaged over about 0.1 eV.", "A label such as Ta1 counts that element's sites, in the structure's order.", "The formation energy is relative to bcc Ta, bcc W and bcc Mo.", "Our list of phases has no other structure of this formula, so none was compared."], "values": {"formation_energy_eV_per_atom": -0.115, "energy_above_hull_meV_per_atom": 10, "cohesive_energy_eV_per_atom": 7.88, "band_gap_eV": 0.0, "states_at_fermi_level_per_eV_per_atom": 0.75, "unenhanced_sommerfeld_coefficient_mJ_per_K2_per_mol_of_atoms": 1.78, "density_g_per_cm3": 17.35, "volume_Å3_per_atom": 16.76, "magnetic_order": "none", "formation_energy_with_spin_orbit_eV_per_atom": -0.114, "band_gap_with_spin_orbit_eV": 0.0, "states_at_fermi_level_with_spin_orbit_per_eV_per_atom": 0.78, "dimensions_of_bonding": 3, "is_polar": false, "nearest_neighbours_Å": {"Ta–Mo": 2.79, "Ta–W": 2.79}, "neighbours": {"Ta1": "2 Mo at 2.79 Å, 6 W (2 at 2.79 and 4 at 2.80 Å) and 6 Ta (1 at 3.21, 4 at 3.22 and 1 at 3.24 Å)", "Ta2": "1 Mo at 2.79 Å, 7 W (6 at 2.79 and 1 at 2.80 Å) and 6 Ta (3 at 3.22 and 3 at 3.23 Å)", "W1": "8 Ta (4 at 2.79 and 4 at 2.80 Å), 4 W at 3.22 Å and 2 Mo at 3.22 Å", "W2": "8 Ta (6 at 2.79 and 2 at 2.80 Å) and 6 W at 3.22 Å", "W3": "8 Ta (6 at 2.79 and 2 at 2.80 Å), 4 W at 3.22 Å and 2 Mo at 3.23 Å", "Mo": "8 Ta at 2.79 Å and 6 W (2 at 3.22 and 4 at 3.23 Å)"}, "lowest_mixture_of_other_formulas": [{"formula": "TaW", "space_group": "Imma", "share_of_atoms": 0.417, "formation_energy_eV_per_atom": -0.107, "structure_is_from": "OQMD"}, {"formula": "Ta4W4Mo", "space_group": "P-3m1", "share_of_atoms": 0.375, "formation_energy_eV_per_atom": -0.137, "structure_is_from": "our own calculations"}, {"formula": "Ta3WMo", "space_group": "C2/m", "share_of_atoms": 0.208, "formation_energy_eV_per_atom": -0.139, "structure_is_from": "Alexandria"}], "energy_above_that_mixture_meV_per_atom": 10}, "structure": {"cell": {"a": 4.56, "b": 6.448, "c": 13.679}, "sites": [["Ta", "4g", 0, 0.251, 0], ["Ta", "8l", 0, 0.2495, 0.3337], ["W", "2b", 0, 0.5, 0.5], ["W", "4i", 0, 0, 0.1665], ["W", "4j", 0.5, 0, 0.3325], ["Mo", "2c", 0.5, 0.5, 0]], "relaxed_in": "r²SCAN", "before_relaxation": {"source": "a calculated one from the Alexandria database", "space_group": "Immm", "cell": {"a": 4.582, "b": 6.492, "c": 13.724}, "sites": [["Ta", "4g", 0, 0.2511, 0], ["Ta", "8l", 0, 0.2495, 0.3337], ["W", "2b", 0, 0.5, 0.5], ["W", "4i", 0, 0, 0.1664], ["W", "4j", 0.5, 0, 0.3326], ["Mo", "2c", 0.5, 0.5, 0]]}}, "notes_on_the_results": {"notes": ["The relaxed crystal is itself among the listed phases, one from Alexandria.", "No lower state came from starting with parallel or opposed spins."]}, "run_times": {"relaxation_and_ground_state": ["The learned potential PET-MAD, first guess at the structure, which DFT may not use (12 atoms): 10 s on 4 vCPUs (Intel Xeon).", "r²SCAN single point, 10 runs (12 atoms): from 12 s (48 k-points, spin-polarised) to 26 s (160 k-points, spin-polarised, light settings) on 4 vCPUs (AMD EPYC), summing to 3.2 min.", "r²SCAN single point (12 atoms, 480 k-points): 11 s on 16 vCPUs (AMD EPYC).", "r²SCAN relaxation, 2 runs (12 atoms): 10 s (192 k-points, 5 steps) and 18 s (480 k-points, 3 steps) on 16 vCPUs (AMD EPYC).", "r²SCAN single point with band energies (12 atoms, 240 k-points, bands at 194 k-points): 21 s on 16 vCPUs (AMD EPYC).", "r²SCAN single point with density of states (12 atoms, 135 k-points, 1,080-point k-mesh for the density of states): 12 s on 16 vCPUs (AMD EPYC).", "r²SCAN+SOC single point with density of states (12 atoms, 135 k-points, 1,080-point k-mesh for the density of states): 42 s on 16 vCPUs (AMD EPYC).", "Together these used 44 vCPU-minutes."]}}